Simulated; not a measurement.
{"formula": "Co2RuInC", "space_group": "P4/mmm", "property": "optical response and colour of a metal", "method": {"name": "r²SCAN", "program": "dft", "known_error": "In our tests on 21 metals, its reflectance near 633 nm missed the measured one by 4 percentage points in the median, but by 19 to 28 in copper, TiN and AuAl₂, and in an earlier test by 38 in VN."}, "notes": ["The spectrum is that of independent particles, without local fields or spin–orbit coupling. The free electrons' damping isn't calculated, but taken as 0.1 eV. The transitions between bands are smeared by 0.1 eV, and their lifetimes, which would smooth peaks and dips, are left out.", "A reflectance is a flat surface's at normal incidence, and the colour is that of its mirror reflection in daylight. They and ε are means over polarisations. The film is free-standing and has that mean ε, and the sunlight is AM1.5G. The sphere is far smaller than the wavelength, and a value for a range is a mean over photon energy.", "These are the figures of the magnetic order that is given, and can change much with that order. The plasma energy and colour can be far off if the moments are false.", "The lowest plasmon is taken as the first energy at which ε₁ rises through zero with an ε₂ under 2, or under 5 if that zero is sharp. The strongest peak of energy loss can lie far higher. Over 8 eV ε₁ often grazes zero, so the plasmon can be many eV wide, and another zero could have counted. Its energy hasn't been tested against measurement.", "The remaining notes are on the crystal's structure and ground state.", "r²SCAN puts the magnetic metals Cr, Fe and Co too low in energy beside many of their compounds, so one that has been made can seem unstable, most of all where that element is among its competing phases.", "r²SCAN can give a metal moments that are too large, or that the real one lacks, and can choose the wrong order."], "structure": {"cell": {"a": 3.876, "c": 4.029}, "sites": [["Co", "2e", 0, 0.5, 0.5], ["Ru", "1a", 0, 0, 0], ["In", "1c", 0.5, 0.5, 0], ["C", "1b", 0, 0, 0.5]], "relaxed_in": "r²SCAN", "starting_structure": "a calculated one from the Alexandria database"}, "values": {"unscreened_plasma_energy_of_free_electrons_eV": 2.52, "least_unscreened_plasma_energy_over_polarisations_eV": 2.18, "polarisation_of_plasmon_and_onset": "across c", "lowest_plasmon_eV": 15.6, "interband_onset_eV": null, "reflectance_percent": {"450 nm": 41, "550 nm": 50, "633 nm": 54, "650 nm": 54}, "permittivity_at_633_nm": {"ε1": 1.1, "ε2": 22}, "interband_ε2": {"0.5 eV": 20, "0.75 eV": 17, "1 eV": 23, "1.25 eV": 32, "1.5 eV": 35, "2 eV": 22, "3 eV": 11, "5 eV": 13}, "colour_CIELAB": {"L*": 76, "a*": 1, "b*": 9, "C*": 9}, "sunlight_absorbed_by_an_opaque_piece_percent": 48, "daylight_through_a_10_nm_film_percent": 27, "width_of_hyperbolic_range_eV": 0.0, "absorption_of_a_small_sphere_in_water_um2_per_um3": {"400 to 700 nm": 16, "700 to 1350 nm": 3.5}, "mean_interband_ε2_from_800_to_2500_nm": 25}, "ground_state": {"method": "r²SCAN", "program": "dft", "energy_above_hull_meV_per_atom": 128, "magnetic_order": "antiferromagnetic"}, "notes_on_the_results": {"notes": ["The free electrons' plasma energy is 2.52 eV (2.7 across c and 2.2 along c). The plasmon is given for light polarised across c, where the crystal conducts best. That polarisation's ε₁ first rises through zero at 0.55 eV, but with an ε₂ of 18 that is too damped to count as a plasmon. The lowest zero that is sharp, or has little loss, is the plasmon at 15.60 eV.", "Up to 8 eV, the mean ε₂ of the transitions between bands has local peaks of 39 at 1.4 eV, 14 at 4.8 eV and 15 at 5.9 eV. For light polarised across c, the ε₂ of the transitions between bands is already over 1 at 0.3 eV, the lowest energy that is looked at, so no onset is given. A clear window, in which it stays under 1 just above the plasmon, is looked for only where the plasmon lies under 5 eV.", "At 633 nm, by axis, ε is 1.9 + 20i across c and −0.70 + 27i along c. Depending on the polarisation, it reflects 52% across c and 59% along c, a contrast of 7 points.", "Between 0.5 and 5 eV, a small sphere of it in water absorbs with its most prominent peak at 3.51 eV, where its cross-section for each volume is 28 μm² per μm³ and ε is 2.8 + 7.5i for the polarisation that absorbs most. By 5 eV that cross-section has risen further, to 37. The sphere's plasmon needs ε₁ near −3.5 and a small ε₂.", "From 1.93 eV to 3.04 eV, ε₁ is negative for one polarisation and positive for another, and that is the widest of several such stretches. But to count as hyperbolic it has to be larger in size than ε₂ in both, and no such range is 0.05 eV wide. Within that stretch it comes nearest at 2.68 eV, where ε is 3.7 + 10i across c and −2.2 + 14i along c."]}, "run_times": {"this_property": ["r²SCAN single point with independent-particle optics (10 atoms, 726 k-points, 363-point k-mesh for the optics, 139 bands, k·p interpolation between the k-points, spin-polarised): 4.5 min on 4 vCPUs (Intel Xeon)."]}}